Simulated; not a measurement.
{"fragment": "Al(CH3)F2", "formula": "AlCH3F2", "face": "RuAl(100)", "about": "Part of a network of reactions for the thermal atomic layer deposition of RuAl on itself. The slab was cut from the crystal at rev-vdW-DF2's lattice (a = 2.993 Å), and is 8.8 Å thick, with its lowest 57% of atoms held and Al outermost. In rev-vdW-DF2 it had the lowest surface energy of 8 endings of 5 low-index faces that aren't polar, each in its smallest cell, at chemical potentials midway between those of the film's equilibria with its two neighbouring solids. In rev-vdW-DF2's tests of this slab with Cl, CO and an adatom, a finer k-mesh than the energies' moved an energy of adsorption by up to 0.02 eV (0.9%), a wider cell (where the site was the same) by 0.02 eV (0.9%), and more held layers by 0.02 eV (1.2%), where the percentages are of those energies' mean size.", "method": "Plane-wave PAW DFT. rev-vdW-DF2 made the structures and vibrations, from starts that learned potentials proposed, and r²SCAN+rVV10, optB88-vdW and RPBE are single points on those structures. optB88-vdW is close kin to rev-vdW-DF2, so their agreement shows little, and RPBE has no dispersion, so it binds large fragments too weakly. A star marks what is adsorbed. Each fragment is alone in its cell on a clean face, where a film that grows is crowded and rough. Energies are electronic, with no zero-point energy unless they say so. The slab is Al48Ru36, with its lowest 48 atoms held, in a cell of 1.07 nm² by 25 Å, with a dipole correction. Its k-mesh is 2×2 shifted for structures and 3×3 for energies, which are extrapolated from a Gaussian smearing of 0.2 eV. Each energy had a search for lower electronic states. rev-vdW-DF2's also tested for a magnet, and the other methods have spin only where it found one. Free molecules and solids were relaxed in rev-vdW-DF2 too, in cells and meshes of their own, and each method has one cutoff for them and the slab. Atoms count as bonded within 1.22 times the sum of their covalent radii plus 0.1 Å, and hollows of different stacking aren't told apart. Wavenumbers are with the slab held still, so by the reduced mass the stretch of a bond to one of its atoms is too low, by up to about half where that atom is much the lighter.", "search": "The learned potential PET-MAD relaxed 112 starts, which were made by docking it at random sites. It then tried 64 changes to the lowest. Another learned potential relaxed 144 more starts. DFT relaxed 2 of the proposed structures.", "known_errors": ["Against 9 binding energies of H, O and small molecules on Ru, Rh and Ir, derived from measurements, the mean absolute error was 0.33 eV (29% of the mean size) in rev-vdW-DF2, 0.49 (43%) in r²SCAN+rVV10, 0.33 (29%) in optB88-vdW and 0.29 (25%) in RPBE. In rev-vdW-DF2, all of them were too strong. RPBE's error is mostly that of NH₃ and two alkanes, which it binds too weakly or not at all. In rev-vdW-DF2, 7 differences between them of over 0.2 eV (0.61 on average) were 25% off, and 100% had the right sign. So rev-vdW-DF2 missed our pass mark (0.2 eV and 25%, with differences under 50% off and 85% right in sign). Trends between faces are barely tested. No measured case had a halogen, a precursor or a large ligand, or was on Mo or a compound.", "In all 26 whole reactions that were checked against tabulated enthalpies (of metal halides, carbonyls and RuO₄), all four methods put the way from the gaseous precursor to the film too far uphill, by a mean 1.6 to 1.9 eV a molecule (47% to 57% of the mean size). Their spread doesn't show this error, and how it's shared among the steps is unknown.", "A random 75 early fragments were searched again, about three times as hard and from another seed. In rev-vdW-DF2 that found a state over 0.1 eV lower (3% of a mean formation energy) in 6 of them, by at most 0.8 eV. The larger ones among them had had about 50 to 65 starts on PET-MAD, where later ones have 112."], "first_starts_that_became_something_else_on_PET-MAD": {"Al(CH3)F* + F*": 1}, "adsorption_energy_eV": {"reaction": "Al(CH3)F2(g) → Al(CH3)F2*", "rev-vdW-DF2": -2.42, "r²SCAN+rVV10": -2.73, "optB88-vdW": -2.49, "RPBE": -1.75, "range": "0.98 eV, 42% of their mean size (0.31 eV without RPBE)", "signs": "agree"}, "formation_energy_eV": {"reaction": "Al(solid) + CH4(g) + 2 HF(g) → Al(CH3)F2* + 1.5 H2(g)", "rev-vdW-DF2": -4.48, "r²SCAN+rVV10": -4.75, "optB88-vdW": -4.83, "RPBE": -3.63, "range": "1.20 eV, 27% of their mean size (0.35 eV without RPBE)", "signs": "agree"}, "desorption": {"about": "Whole, by detailed balance with an ideal gas, assuming that every collision sticks with no barrier, on 15 sites a nm². It may react sooner. The adsorbate's atoms vibrate harmonically on a rigid slab, with imaginary modes and those under 50 cm⁻¹ raised to that, which understates the entropy of what is loosely bound.", "°C": [200, 300, 400], "rev-vdW-DF2_zero_point_change_on_adsorbing_eV": 0.02, "free_energy_of_adsorption_at_10_Pa_eV": {"rev-vdW-DF2": [-1.04, -0.76, -0.48], "r²SCAN+rVV10": [-1.35, -1.07, -0.79], "optB88-vdW": [-1.11, -0.83, -0.55], "RPBE": [-0.36, -0.09, 0.19]}, "log10_rate_constant_per_s": {"rev-vdW-DF2": [-7.1, -2.8, 0.3], "r²SCAN+rVV10": [-10.4, -5.5, -2.1], "optB88-vdW": [-7.8, -3.4, -0.2], "RPBE": [0.1, 3.2, 5.3], "range": [10.5, 8.7, 7.4], "range_without_RPBE": [3.3, 2.7, 2.4]}}, "in_rev-vdW-DF2": {"bonded": "Al to 4 Al and 1 Ru; F to 1 Al (×2)", "bonds_to_the_slab_Å": {"Al1–Ru(s)": [2.59], "Al1–Al(s)": [2.7, 2.7, 2.94, 2.94], "F6–Al(s)": [1.88], "F7–Al(s)": [1.88]}, "own_bonds_Å": {"Al1–C2": 1.96, "C2–H3": 1.1, "C2–H4": 1.1, "C2–H5": 1.1, "Al1–F6": 1.84, "Al1–F7": 1.84}, "bader_charge_e": -0.45, "bader_charges_e": {"Al1": 2.2, "C2": -0.71, "H3": -0.01, "H4": 0.01, "H5": -0.01, "F6": -0.96, "F7": -0.96}, "work_function_eV": {"clean": 3.36, "with_it": 3.74}, "d_band_centre_of_the_bonded_atoms_when_clean_eV": -1.24, "largest_move_of_a_slab_atom_Å": 0.43, "wavenumbers_cm-1": "78 97 108 136 155 203 219 233 326 367 467 482 633 641 648 1187 1392 1395 2920 2986 2994", "poses_and_their_eV_above_it_on_the_structures_mesh": [["Al to 4 Al and 1 Ru; F to 1 Al (×2)", 0.0], ["Al to 4 Al and 1 Ru; C to 1 Al; F to 1 Al", 0.48]], "structure_Å": "Al1 0.00 0.00 1.75; C2 -0.68 -1.02 3.28; H3 -0.31 -2.06 3.30; H4 -0.37 -0.54 4.23; H5 -1.78 -1.08 3.30; F6 -0.46 1.77 1.99; F7 1.81 0.25 1.99; Ru(s) -0.08 -0.13 -0.84; Al(s) 0.34 -2.34 0.01; Al(s) -0.54 2.11 0.15; Al(s) 2.15 0.31 0.15; Al(s) -2.30 -0.58 0.01"}, "run_times": ["a search for a fragment's poses with the learned potential PET-MAD (91 atoms): 531 s on 16 vCPUs (AMD EPYC).", "relaxations with a learned potential, and not DFT (91 atoms): 20 s on one shared H100.", "rev-vdW-DF2 relaxation of a slab, 3 runs (84 to 91 atoms): 28 to 68 s each on 16 vCPUs (AMD EPYC).", "rev-vdW-DF2 single point on a slab, with a search for lower electronic states, 3 runs (84 to 91 atoms): 19 to 203 s each on 16 vCPUs (AMD EPYC).", "r²SCAN+rVV10 single point on a slab, with a search for lower electronic states, 2 runs (84 to 91 atoms): 89 to 123 s each on 16 vCPUs (AMD EPYC).", "optB88-vdW single point on a slab, with a search for lower electronic states, 2 runs (84 to 91 atoms): 42 to 58 s each on 16 vCPUs (AMD EPYC, Intel Xeon).", "RPBE single point on a slab, with a search for lower electronic states, 2 runs (84 to 91 atoms): 21 to 30 s each on 16 vCPUs (AMD EPYC).", "rev-vdW-DF2 force constants of an adsorbate by finite differences in the DFT code, 2 runs (91 atoms): 313 to 512 s each on 16 vCPUs (AMD EPYC, Intel Xeon)."]}